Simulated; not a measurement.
{"formula": "Th(SO4)(TeO3)", "space_group": "P2_1/c", "property": "orbital make-up of the electronic states", "method": {"name": "r²SCAN, with Löwdin's projections of the states", "program": "our DFT code", "known_error": "In our tests on 61 crystals, our DFT code and VASP agreed within 0.05 eV on a centre and 1 point on a share nine times in ten, but another choice of orbitals often changes a share by 10 to 60% of itself, and typically moves a centre by 0.1 eV, or by 0.3 for an early metal's d and 0.7 for a metal's p."}, "notes": ["Our DFT code projects the states on free atoms' orbitals, made orthogonal by Löwdin's method, and our own script averages over energy, so counts and shares are approximate.", "A shell's centre is the mean energy of the middle 80% of its filled states, over all its element's atoms, and its marks are the means around their 10% and 90% points. Its count includes its share of the bonds, so a formally empty shell has one too.", "What a shell has below the lowest energy that is counted, as in the 2s bands of N, O and F, is left out, so its count can be short.", "Energies are from the valence-band top, and states are counted down to −12 eV, or −17 for Te 5s. A shell may have gaps between its marks, so its centre is a mean and needn't be a level. Weight in a distant band can pull a mark far out, and the centre too.", "The shares of the highest filled and the lowest empty state are means over any states that are degenerate with them. Those within 0.3 eV can differ, since a flatter band nearby can outweigh that state.", "In reality the 5f states of Th are much changed by spin–orbit coupling and by correlation, which are left out, so their figures are only a rough guide.", "The rest of the states lies in shells that aren't named, such as most elements' outer s, or in no orbital, as between the atoms. Most metals' empty p shells aren't projected on, so their neighbours' counts and shares take in part of that weight.", "The d shell of Th is wide enough to take in part of the neighbours' states, so its weight in the filled states can be too high.", "The f shell of Th is empty in the free atom, so its count is mixed in from other states, and its weight in the filled states depends much on the projection.", "r²SCAN puts the empty f levels of Th too low, so their share of the lowest empty states can be too high.", "These states are calculated without spin–orbit coupling, which would split Te 5p, Th 5f and Th 6d.", "The remaining notes are on the crystal's structure and ground state.", "The gap in r²SCAN is typically 20 to 30% too narrow, by our tests."], "structure": {"cell": {"a": 7.058, "b": 9.672, "c": 8.831, "beta": 103.86}, "sites": [["Th", "4e", 0.2072, 0.0345, 0.3727], ["Te", "4e", 0.3463, 0.0937, 0.7811], ["S", "4e", 0.1123, 0.6849, 0.5176], ["O", "4e", 0.0445, 0.6006, 0.3768], ["O", "4e", 0.0534, 0.2329, 0.9202], ["O", "4e", 0.1089, 0.0531, 0.6348], ["O", "4e", 0.2303, 0.699, 0.9835], ["O", "4e", 0.2432, 0.5995, 0.6402], ["O", "4e", 0.3472, 0.2149, 0.2711], ["O", "4e", 0.4643, 0.0611, 0.6146]], "relaxed_in": "r²SCAN", "starting_structure": "a measured one from the Crystallography Open Database"}, "values": {"filled_shells": {"Th 6d": {"electrons_per_atom": 1.3, "centre_eV": -3.61, "lower_mark_eV": -7.5, "upper_mark_eV": -1.0}, "Th 5f": {"electrons_per_atom": 0.6, "centre_eV": -2.12, "lower_mark_eV": -5.8, "upper_mark_eV": -0.5}, "Te 5s": {"electrons_per_atom": 1.4, "centre_eV": -7.62, "lower_mark_eV": -10.4, "upper_mark_eV": -0.9}, "Te 5p": {"electrons_per_atom": 1.9, "centre_eV": -3.55, "lower_mark_eV": -5.4, "upper_mark_eV": -0.8}, "S 3p": {"electrons_per_atom": 1.2, "centre_eV": -6.15, "lower_mark_eV": -6.6, "upper_mark_eV": -3.7}, "O 2p": {"electrons_per_atom": 4.8, "centre_eV": -2.39, "lower_mark_eV": -6.2, "upper_mark_eV": -0.4}}, "shares_within_0.3_eV_of_the_valence_band_top_percent": {"O 2p": 91, "Te 5p": 3, "Te 5s": 2, "Th 5f": 1, "Th 6d": 1, "the rest": 2}, "shares_within_0.3_eV_of_the_conduction_band_bottom_percent": {"Te 5p": 52, "Th 5f": 14, "O 2p": 14, "Th 6d": 5, "S 3p": 1, "the rest": 13}, "shares_of_the_highest_filled_state_percent": {"O 2p": 88, "Te 5p": 4, "Te 5s": 4, "Th 6d": 1, "the rest": 2}, "shares_of_the_lowest_empty_state_percent": {"Te 5p": 52, "O 2p": 16, "Th 5f": 11, "Th 6d": 6, "S 3p": 1, "the rest": 15}}, "ground_state": {"method": "r²SCAN", "program": "our DFT code", "energy_above_hull_meV_per_atom": 0, "magnetic_order": "none"}, "notes_on_the_results": {"notes": ["The remaining notes are on the crystal's structure and ground state.", "Another structure of this formula, a measured one (COD 4334439) in space group P2_1/c too but with its atoms arranged differently, lies 8 meV per atom above the crystal."]}, "run_times": {"this_property": ["Our DFT code, r²SCAN single point with density of states (40 atoms, 36 k-points, 336-point k-mesh for the density of states): 1.8 min on 16 vCPUs (AMD EPYC)."]}}